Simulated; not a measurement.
{"formula": "SnSiSe4", "space_group": "P-42c", "property": "dielectric response", "method": {"name": "r²SCAN perturbation theory for the field, and r²SCAN+rVV10 finite displacements for the vibrations, at 0 K", "program": "dft", "known_error": "In our tests against measurements, in r²SCAN, electronic permittivities of main-group and closed-shell compounds were typically 4% too high (65 crystals), and static ones under 20 were 4% off (85, mostly measured at room temperature)."}, "notes": ["In our tests on crystals that have gaps under 1.5 eV and no Pb or Bi, the electronic permittivity was up to 40% off.", "The indices and the reflectance, at normal incidence, hold well below the gap and above the vibrations, and the polarisability is by Clausius and Mossotti's relation. A single permittivity is a mean over directions, and the single index and the reflectance follow from the mean electronic permittivity. The principal indices are listed lowest first, and the birefringence is their spread.", "Tensors have x along a and y in the plane of a and b, and a Born tensor is that of the atom at its site's listed position, with a row for each direction of the field.", "The listed frequencies are harmonic, at Γ and transverse, with each degenerate set given once. Stability away from Γ wasn't calculated.", "The static permittivity is for a cell that keeps its shape, so it leaves out any part from a piezoelectric strain.", "The values leave out spin–orbit coupling."], "caution": "Some of these results are doubtful; see the notes after them.", "structure": {"cell": {"a": 5.861, "c": 9.689}, "sites": [["Sn", "2e", 0, 0, 0], ["Si", "2b", 0.5, 0, 0.25], ["Se", "8n", 0.2544, 0.2829, 0.6296]], "relaxed_in": "r²SCAN+rVV10", "starting_structure": "a calculated one from the Alexandria database"}, "values": {"static_permittivity": 9.94, "electronic_permittivity": 6.91, "ionic_permittivity": 3.03, "refractive_index": 2.63, "principal_refractive_indices": [2.617, 2.617, 2.653], "birefringence": 0.036, "reflectance_below_the_gap": 0.202, "electronic_polarisability_Å3_per_formula_unit": 26.4, "static_permittivity_tensor": [[9.41, 0, 0], [0, 9.41, 0], [0, 0, 11.0]], "electronic_permittivity_tensor": [[6.85, 0, 0], [0, 6.85, 0], [0, 0, 7.04]], "born_charges_e": [{"site": "Sn", "mean": 3.14, "tensor": [[3.09, 0.92, 0], [-0.92, 3.09, 0], [0, 0, 3.24]]}, {"site": "Si", "mean": 2.72, "tensor": [[3.67, 0, 0], [0, 1.6, 0], [0, 0, 2.88]]}, {"site": "Se", "mean": -1.46, "tensor": [[-0.88, -0.04, -0.07], [-0.09, -1.98, -0.81], [0.01, -0.91, -1.53]]}], "infrared_active_frequencies_cm-1": [55, 61, 65, 69, 88, 143, 151, 205, 225, 242, 379, 396, 465], "permittivity_that_each_adds": [0.0, 0.53, 0.0, 0.68, 0.1, 0.01, 0.0, 0.4, 0.56, 0.13, 0.23, 0.35, 0.03], "other_optical_frequencies_cm-1": [75, 89, 100, 109, 127, 176, 194, 217, 221, 237, 399], "highest_polar_longitudinal_frequency_cm-1": 467}, "ground_state": {"method": "r²SCAN+rVV10", "program": "dft", "energy_above_hull_meV_per_atom": 33, "magnetic_order": "none"}, "notes_on_the_results": {"notes": ["The least direct gap is only 0.79 eV in r²SCAN+rVV10, whose gaps are usually too narrow, so the electronic permittivity and the figures that grow with it may be too large. In our tests r²SCAN's ε∞ was 7% above measurement in GaAs, but 29% in Cu₂O, whose band edge has d states.", "Of the 3.03 that the ions add to the mean permittivity, 0.68 comes from the vibration at 69 cm⁻¹ (kinetic energy 66% Se and 34% Sn), 0.56 from that at 225 cm⁻¹ (52% Se and 48% Sn) and 0.53 from that at 61 cm⁻¹ (87% Se and 13% Sn). The polar vibrations' mean frequency, weighted by what each adds and taken over inverse squares, is 96 cm⁻¹.", "The lowest optical vibration's kinetic energy is 99% Se, and the highest one's 83% Si and 16% Se.", "The remaining notes are on the crystal's structure and ground state.", "At its size, the gap in r²SCAN+rVV10 is typically 20 to 40% too narrow, by our tests, and can be under half the real one."]}, "run_times": {"this_property": ["r²SCAN+rVV10 finite-difference Γ-point phonons with their ground state (12 atoms, 128 k-points): 4.3 min on 16 vCPUs (Intel Xeon).", "r²SCAN DFPT permittivity and Born charges with their ground state (12 atoms, 128 k-points, 432-point k-mesh for the density and further k-points of its own for the field's response): 2.1 min on 16 vCPUs (Intel Xeon).", "Together these used 1.7 vCPU-hours."]}}